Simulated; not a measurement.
{"formula": "Ce3Sb2N2", "space_group": "C2/m", "property": "electric field gradients and quadrupole couplings", "method": {"name": "r²SCAN", "program": "dft", "known_error": "In our tests on 74 crystals, 83 quadrupole couplings of various elements lay typically 10% from the measured ones, and within 25% four times in five, though small ones can be far off."}, "notes": ["The gradients are for atoms at rest. Vzz is the tensor's principal value of largest size. A coupling is the size of eQVzz/h, for the isotope's tabulated quadrupole moment Q (Stone, IAEA, INDC(NDS)-0833, 2021). A site's number counts its element's sites in the structure's order.", "Spin–orbit coupling is left out, which can move the gradients at and beside Ce and Sb. In our tests it moved some heavy elements' by next to nothing, and Bi's in Bi₂Se₃ by over half."], "caution": "The crystal's structure or ground state is in some doubt; see the notes after the results.", "values": {"sites": {"Ce1": {"Vzz_1e21_V_per_m2": null}, "Ce2": {"Vzz_1e21_V_per_m2": null}, "Sb": {"Vzz_1e21_V_per_m2": 16.5, "asymmetry": 0.14, "Vzz_axis": "at 69° to its shortest bond (to Ce)", "isotope": "121Sb", "quadrupole_coupling_size_MHz": 217, "highest_NQR_line_MHz": 64.8}, "N": {"Vzz_1e21_V_per_m2": -0.43, "asymmetry": 0.44, "isotope": "14N", "quadrupole_coupling_size_MHz": 0.215, "highest_NQR_line_MHz": 0.185}}}, "structure": {"cell": {"a": 12.549, "b": 4.077, "c": 7.495, "beta": 121.94}, "sites": [["Ce", "2a", 0, 0, 0], ["Ce", "4i", 0.1974, 0, 0.7698], ["Sb", "4i", 0.4337, 0, 0.6437], ["N", "4i", 0.2007, 0, 0.0765]], "relaxed_in": "r²SCAN", "starting_structure": "a calculated one from the Alexandria database"}, "ground_state": {"method": "r²SCAN", "program": "dft", "energy_above_hull_meV_per_atom": 38, "magnetic_order": "none"}, "notes_on_the_results": {"notes": ["In 10²¹ V/m², Vzz comes out as −30.2 (asymmetry 0.03) at Ce1 and +17.9 (asymmetry 0.52) at Ce2. That isn't given as a value, since the f shell may be partly filled, and this calculation can't be relied on for which of its orbitals are filled.", "By Löwdin's projections, Sb's p orbital along the axis of Vzz holds 1.14 electrons, and the two across it 1.25 each on average. These counts move charge from anions to cations, so they compare only between sites with like neighbours, and to about 0.03 electron. In our tests an imbalance of under 0.2 electron followed the gradient poorly.", "The remaining notes are on the crystal's structure and ground state.", "In r²SCAN, a gap as narrow as this crystal's is often half the real one, or less."]}, "run_times": {"this_property": ["r²SCAN single point with electric field gradients (7 atoms, 240 k-points): 81 s on 4 vCPUs (Intel Xeon).", "r²SCAN single point (7 atoms, 240 k-points): 62 s on 4 vCPUs (Intel Xeon).", "Together these used 9.5 vCPU-minutes."]}}